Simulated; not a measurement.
{"formula": "DyCo(CN)6·4H2O", "space_group": "Cmcm", "property": "large polarons", "method": {"name": "r²SCAN+rVV10, by Fröhlich's model and Feynman's solution of it, from the band masses, the Born charges and the vibrations at Γ, with the response to a field in r²SCAN", "program": "our DFT code", "known_error": "In our tests on six simple semiconductors and halides, the electrons' coupling lay within 20% of the value that follows from measurements in five (listed by Devreese, arXiv:cond-mat/0004497) and was half of it in CuCl (whose measured phonon we took from memory), and holes, edges of d or f bands and compounds of Pb, Bi or Po weren't tested; none of those tests used our PAW files with 4f in the core."}, "notes": ["With 4f held in the core, the band edges are those of the other electrons, and the real crystal may have a 4f level between them.", "Masses are in electron masses, at the polar phonons' energy from each band edge, and α is the Fröhlich coupling. The model leaves out short-range forces, which can trap a carrier whatever its α.", "Here k is in the reciprocal vectors of the cell that is given.", "The remaining notes are on the crystal's structure and ground state.", "Dy is calculated as trivalent, with its 4f electrons held in the core, so their moment and levels are left out. Its PAW file is pslibrary's, regenerated with an added f projector that was set by agreement with VASP.", "The gap in r²SCAN+rVV10 is usually too narrow, but the 4f levels that are left out, above all Pr's and Tb's, can really lie inside a wide gap, and make the real one narrower still.", "r²SCAN puts the magnetic metals Cr, Fe and Co too low in energy beside many of their compounds, so this crystal's energy above the hull may be too high."], "values": {"electron_frohlich_coupling": null, "electron_polaron_binding_meV": null, "electron_polaron_mass_m_e": null, "hole_frohlich_coupling": 6.17, "hole_polaron_binding_meV": null, "hole_polaron_mass_m_e": null, "mean_longitudinal_polar_phonon_meV": 44}, "structure": {"cell": {"a": 7.26, "b": 12.423, "c": 13.37}, "sites": [["Dy", "4c", 0, 0.3237, 0.25], ["Co", "4a", 0, 0, 0], ["C", "8f", 0, 0.1366, 0.0564], ["C", "16h", 0.1827, 0.0443, 0.5887], ["O", "8f", 0, 0.345, 0.6014], ["O", "8g", 0.2456, 0.7114, 0.25], ["N", "8f", 0, 0.222, 0.0917], ["N", "16h", 0.2009, 0.4263, 0.1414], ["H", "8f", 0, 0.3143, 0.5344], ["H", "8f", 0, 0.4224, 0.5934], ["H", "16h", 0.1716, 0.306, 0.691]], "relaxed_in": "r²SCAN+rVV10", "starting_structure": "a measured one from the Crystallography Open Database"}, "ground_state": {"method": "r²SCAN+rVV10", "program": "our DFT code", "energy_above_hull_meV_per_atom": 204, "magnetic_order_without_4f_moments": "none"}, "notes_on_the_results": {"notes": ["ε∞ is 2.72 and ε₀ is 4.56, and 1/ε∞ − 1/ε₀, as a mean over directions, is 0.148. The longitudinal polar modes that screen most lie between 18 and 96 meV. One mean stands for them only roughly.", "Electrons, at the zone-boundary point k = (0, 1, 0): the conductivity mass is 11, and α uses ⟨√m⟩² = 5.8. Summed over the polar modes, α is 6.81, and with a mean phonon of 44 meV the length √(ħ/2mω) is 3.9 Å. The polaron is bound by 346 meV, and its mass is 150. The polaron's binding and mass are unsure, since so strongly coupled a carrier may well trap itself and hop, which a large polaron's model doesn't describe. Many carriers would lie further from the edge than the band was followed, so the conductivity mass and the polaron's mass are rough. None of these numbers for the electrons counts as a value, since in r²SCAN+rVV10 another valley at the zone-boundary point k = (0.5, 0.5, 0), or a flat stretch of the band, lies within 0.05 eV of their edge, and the model leaves that out.", "Holes, at the zone-boundary point k = (0.5, 0.5, 0): the conductivity mass is 3.7, and α uses ⟨√m⟩² = 4.8. Summed over the polar modes, α is 6.17, and with a mean phonon of 44 meV the length √(ħ/2mω) is 4.3 Å. The polaron is bound by 302 meV, and its mass is 92. With the band's anisotropy, the coupling adds to the polaron's mass, to first order, as α = 8.65 would in a round band. By direction and band, the masses run from about 2.2 to 100 or more, so one mass stands for them only roughly. The polaron's binding and mass count as no value, since so strongly coupled a carrier may well trap itself and hop, which a large polaron's model doesn't describe. Another valley at a point near k = (0, 1, 0.37), 0.06 eV further from the gap, is left out.", "Each band within 0.12 eV of an edge is calculated out to 0.4 Å⁻¹ from it, and interpolated smoothly between the calculated directions. The conductivity mass is from the carriers' mean squared speed in those bands, by Boltzmann's weights. Their kT is set to two fifths of the phonons' energy, so that a parabolic band's current would be carried at that energy.", "For the coupling and the range of masses, a band is taken as a parabola in each direction, which understates α and the polaron's mass where it flattens further out. Where it doesn't reach the phonons' energy, the parabola is fitted where it comes nearest to that, and is rough. In the coupling, a split-off band counts by its Boltzmann factor at 300 K, or is left out if it's over 0.04 eV away and flat in some direction. A polaron's mass is the conductivity mass times the factor that Feynman's whole solution gives for the ellipsoid that best fits its band."]}, "run_times": {"this_property": ["Our DFT code, r²SCAN+rVV10 finite-difference Γ-point phonons with their ground state (52 atoms, 16 k-points): 3.2 h on 16 vCPUs (Intel Xeon).", "Our DFT code, r²SCAN DFPT permittivity and Born charges with their ground state (52 atoms, 16 k-points): 2.3 min on 16 vCPUs (AMD EPYC).", "Our DFT code, r²SCAN+rVV10 single point with band energies, 8 runs (52 atoms, 16 k-points): from 16 s (bands at 18 k-points) to 47 s (bands at 91 k-points) on 16 vCPUs (Intel Xeon), summing to 3.3 min.", "Our DFT code, r²SCAN+rVV10 single point with band energies (52 atoms, 16 k-points, bands at 169 k-points): 2.2 min on 16 vCPUs (Intel Xeon).", "Together these used 53 vCPU-hours."]}}